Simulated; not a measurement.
{"formula": "Rb3VBr7", "space_group": "Cm", "property": "refractive index and optical absorption", "method": {"name": "r²SCAN+U+rVV10 by independent particles, moved to HSE06's gap, without excitons, local fields, phonons or spin–orbit coupling", "program": "dft", "known_error": "We have no test on magnets, and in our tests on 54 other crystals with direct gaps over 1.2 eV, it missed the refractive index measured below the gap by 3% on average."}, "notes": ["HSE06 can hold up moments and open a false gap in a compound that is really a metal, as many with one d electron or a mixed valence are.", "The onsets share the error of HSE06's gap. In our tests on 44 magnetic insulators of 3d metals, HSE06 missed the measured gap, mostly an edge of absorption, by 0.7 eV on average, and was usually too wide.", "Coordinates of k are in the reciprocal axes of the conventional cell.", "The remaining notes are on the crystal's structure and ground state.", "In our tests on five chlorides and bromides, the gap in r²SCAN with a U was up to 1.5 eV too narrow.", "r²SCAN+U+rVV10 can choose the wrong magnetic order, or give one to a crystal that really has none.", "A U can give moments to a compound with one d electron that really has none, as it does the metal SrVO₃, and VO₂, whose ions really pair."], "caution": "Some of these results are doubtful; see the notes after them.", "values": {"refractive_index_at_long_wavelengths": 2.05, "electronic_permittivity": 4.19, "refractive_index_at_589_nm": 1.61, "refractive_index_at_589_nm_by_polarisation": {"at 33° from a": 1.25, "along b": 1.76, "at 15° from c": 1.77}, "birefringence_at_long_wavelengths": 0.12, "birefringence_at_589_nm": 0.513, "abbe_number": null, "onset_of_direct_absorption_at_1_per_μm_eV": 1.53, "onset_above_band_gap_eV": 0.0, "onset_of_direct_absorption_at_10_per_μm_eV": 1.68, "direct_absorption_at_589_nm_per_μm": 6.9, "efficiency_of_an_ideal_solar_cell_0.5_μm_thick_by_direct_absorption_percent": 31.2}, "structure": {"cell": {"a": 9.245, "b": 10.011, "c": 8.765, "beta": 107.96}, "sites": [["Rb", "2a", 0, 0, 0], ["Rb", "4b", 0.0724, 0.2673, 0.5384], ["V", "2a", 0.4899, 0, 0.0543], ["Br", "2a", 0.3606, 0, 0.2772], ["Br", "2a", 0.6099, 0, 0.8366], ["Br", "2a", 0.8749, 0, 0.5949], ["Br", "4b", 0.1648, 0.3249, 0.197], ["Br", "4b", 0.3092, 0.1736, 0.9038]], "relaxed_in": "r²SCAN+U+rVV10 (U = 1 eV on V)", "starting_structure": "a calculated one from the Alexandria database"}, "ground_state": {"method": "r²SCAN+U+rVV10", "program": "dft", "energy_above_hull_meV_per_atom": 88, "magnetic_order": "ferromagnetic", "kind_of_order_is_decided_in_this_method": false}, "notes_on_the_results": {"notes": ["Every transition is moved up by 0.83 eV, which makes the least direct gap 1.53 eV, as in HSE06. That is also its band gap.", "The transition across r²SCAN+U+rVV10's least direct gap, at the zone-boundary point k = (0, 0, 0.5), is weak: its Kane energy 2|p|²/m is 0.32 eV, as a mean over polarisations. The first transition at that point whose mean Kane energy is 1 eV or more lies 2.73 eV higher.", "Some polarisation reaches 1 per μm at 1.53 eV, and at 1.69 eV all of them do, a spread of 0.16 eV. The first polarisation lies along a and the last nearly perpendicular to the ab plane, 86° apart.", "Up to 9 eV, the mean ε₂, smoothed by 0.1 eV, has peaks of 4.6 at 1.8 eV, 2.2 at 2.9 eV, 2.6 at 4.0 eV and 2.0 at 6.4 eV.", "Light of 589 nm lies above the direct gap, so the index there is the real part of a complex one, which we haven't tested and which can change fast with the wavelength. The mean index rises by 0.2516 from 656 to 486 nm, for an Abbe number of 2.5, which doesn't count, since the crystal absorbs at or near those wavelengths.", "Sunlight (AM1.5G) offers 27.9 mA/cm² above the band gap of 1.53 eV, of which a film 500 nm thick on a mirror, with no reflection at its front, absorbs 27.5. With only the radiative loss of a perfect absorber with that gap, a film's efficiency would be 31.2%. That is as uncertain as the absorption near the edge.", "The shift exceeds the gap that it corrects, so the strength of the absorption near the edge is uncertain. Where that absorption is strong, the index is uncertain too, even at long wavelengths. In a magnet one shift for all transitions is crude, and those within an ion's own shell, which colour many such crystals, are missing.", "The remaining notes are on the crystal's structure and ground state.", "The magnetic order is undecided, since the lowest states are too close to rank with confidence."]}, "run_times": {"this_property": ["HSE06 single point with band energies (11 atoms, 18 k-points, bands at 5 k-points, spin-polarised): 25 s on 16 vCPUs (AMD EPYC).", "r²SCAN+U+rVV10 single point with independent-particle optics (11 atoms, 120 k-points, 60-point k-mesh for the optics, 116 bands, k·p interpolation between the k-points, spin-polarised): 33 s on 16 vCPUs (AMD EPYC).", "r²SCAN+U+rVV10 single point with independent-particle optics (11 atoms, 120 k-points, 1 k-point for the optics, 24 empty bands, spin-polarised): 38 s on 16 vCPUs (AMD EPYC).", "Together these used 26 vCPU-minutes."]}}